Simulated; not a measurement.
{"formula": "Na2Hg3S4", "space_group": "Pbca", "property": "lattice thermal conductivity", "of": {"temperature_K": 300}, "method": {"name": "the phonons' Boltzmann equation by relaxation times, with three-phonon and isotope scattering, and wave-like tunnelling between branches, on forces from r²SCAN", "program": "The DFT code and phono3py 4.13, with our own scripts for the force constants", "known_error": "In our tests near 300 K, some in PBEsol, crystals that were too anharmonic for this method or had imaginary modes came out at 0.3 to 4 times the measured value."}, "notes": ["The crystal is taken as perfectly ordered, and any mixing of its elements on one kind of site, as in a solid solution, would usually lower the conductivity, and greatly if their masses differ widely.", "An element's sites are numbered in the order in which the structure lists them.", "The values leave out spin–orbit coupling.", "The remaining notes are on the crystal's structure and ground state.", "The gap in r²SCAN is typically 20 to 30% too narrow, by our tests."], "caution": "Some of these results are doubtful; see the notes after them.", "values": {"conductivity_W_per_m_K": null}, "structure": {"cell": {"a": 7.444, "b": 14.014, "c": 8.293}, "sites": [["Na", "8c", 0.0664, 0.108, 0.3813], ["Hg", "4a", 0, 0, 0], ["Hg", "8c", 0.2325, 0.6917, 0.7273], ["S", "8c", 0.0104, 0.7317, 0.3984], ["S", "8c", 0.2372, 0.0154, 0.6554]], "relaxed_in": "r²SCAN", "starting_structure": "a calculated one from the Materials Project"}, "ground_state": {"method": "r²SCAN", "program": "dft", "energy_above_hull_meV_per_atom": 0, "magnetic_order": "none"}, "notes_on_the_results": {"notes": ["The conductivity isn't settled, since the fitted force constants give imaginary phonons, among them one of 8i cm⁻¹ at Γ, with 87% of its kinetic energy on Hg (72% on Hg2 and 15% on Hg1), which may be the fit's error or a real instability.", "With the imaginary modes simply left out, phono3py gives 0.55 W/(m K) at 300 K, as a mean over directions, with principal values from 0.47 to 0.68. That is by relaxation times and tunnelling, and without four-phonon scattering. It may be far off, and counts as no value. In our test in DFT, five real crystals with modes of up to 110i cm⁻¹ came out at 0.3 to 1.9 times their measured conductivities.", "Its harmonic spectrum, by frozen waves, leaves it unsettled whether any mode is imaginary. The lowest came out at 6i cm⁻¹ at Γ."]}, "run_times": {"this_property": ["Drawing of randomly displaced supercells: 2 s on 4 vCPUs (AMD EPYC).", "r²SCAN single point, 44 runs: from 14 s (108 atoms, 2 k-points) to 3.4 min (180 atoms, 2×2×2 k-mesh) on 16 vCPUs (Intel Xeon), summing to 35 min.", "r²SCAN DFPT permittivity and Born charges with their ground state (36 atoms, 18 k-points, further k-points of its own for the field's response): 4.3 min on 16 vCPUs (Intel Xeon).", "phono3py, harmonic phonons, after a fit of force constants to given forces (36 atoms, 147 q-points): 1.7 min on 16 vCPUs (AMD EPYC).", "phono3py, phonon Boltzmann transport by relaxation times with three-phonon scattering, after a fit of force constants to given forces (36 atoms, 147 q-points): 4.0 min on 16 vCPUs (AMD EPYC).", "Together these used 12 vCPU-hours."]}}